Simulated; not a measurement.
{"formula": "Ba2AgZrS5", "space_group": "Cmc2_1", "property": "electric field gradients and quadrupole couplings", "method": {"name": "r²SCAN+rVV10", "program": "dft", "known_error": "In our tests on 74 crystals, 83 quadrupole couplings of various elements lay typically 10% from the measured ones, and within 25% four times in five, though small ones can be far off."}, "notes": ["The gradients are for atoms at rest. Vzz is the tensor's principal value of largest size. A coupling is the size of eQVzz/h, for the isotope's tabulated quadrupole moment Q (Stone, IAEA, INDC(NDS)-0833, 2021). A site's number counts its element's sites in the structure's order."], "caution": "Some of these results are doubtful; see the notes after them.", "values": {"sites": {"Ag": {"Vzz_1e21_V_per_m2": -7.07, "asymmetry": 0.38}, "Ba1": {"Vzz_1e21_V_per_m2": -6.13, "asymmetry": 0.1, "isotope": "137Ba", "quadrupole_coupling_size_MHz": 35.0, "highest_NQR_line_MHz": 17.5}, "Ba2": {"Vzz_1e21_V_per_m2": -9.75, "asymmetry": 0.2, "isotope": "137Ba", "quadrupole_coupling_size_MHz": 55.6, "highest_NQR_line_MHz": 28.0}, "Zr": {"Vzz_1e21_V_per_m2": -4.18, "asymmetry": 0.72, "isotope": "91Zr", "quadrupole_coupling_size_MHz": 17.8, "highest_NQR_line_MHz": 4.94}, "S1": {"Vzz_1e21_V_per_m2": 6.3, "asymmetry": 0.81, "Vzz_axis": "towards a neighbouring Ag", "isotope": "33S", "quadrupole_coupling_size_MHz": 10.6, "highest_NQR_line_MHz": 5.83}, "S2": {"Vzz_1e21_V_per_m2": 1.1, "asymmetry": 0.77, "Vzz_axis": "at 74° to its shortest bond (to Zr)", "isotope": "33S", "quadrupole_coupling_size_MHz": 1.84, "highest_NQR_line_MHz": 1.01}, "S3": {"Vzz_1e21_V_per_m2": 2.5, "asymmetry": 0.61, "Vzz_axis": "along a", "isotope": "33S", "quadrupole_coupling_size_MHz": 4.19, "highest_NQR_line_MHz": 2.22}, "S4": {"Vzz_1e21_V_per_m2": -3.61, "asymmetry": 0.72, "Vzz_axis": "at 84° to its shortest bond (to Zr)", "isotope": "33S", "quadrupole_coupling_size_MHz": 6.05, "highest_NQR_line_MHz": 3.28}, "S5": {"Vzz_1e21_V_per_m2": -9.19, "asymmetry": 0.99, "isotope": "33S", "quadrupole_coupling_size_MHz": 15.4, "highest_NQR_line_MHz": 8.88}}}, "structure": {"cell": {"a": 3.936, "b": 18.018, "c": 12.677}, "sites": [["Ag", "4a", 0, 0.0383, 0], ["Ba", "4a", 0, 0.3702, 0.1387], ["Ba", "4a", 0, 0.3844, 0.7583], ["Zr", "4a", 0, 0.2917, 0.4394], ["S", "4a", 0, 0.0033, 0.6785], ["S", "4a", 0, 0.1544, 0.4453], ["S", "4a", 0, 0.1963, 0.0762], ["S", "4a", 0, 0.2104, 0.8042], ["S", "4a", 0, 0.4386, 0.396]], "relaxed_in": "r²SCAN+rVV10", "starting_structure": "a calculated one from the Alexandria database"}, "ground_state": {"method": "r²SCAN+rVV10", "program": "dft", "energy_above_hull_meV_per_atom": 87, "magnetic_order": "none"}, "notes_on_the_results": {"notes": ["By Löwdin's projections, S1's p orbital along the axis of Vzz holds 1.54 electrons, and the two across it 1.60 each on average; S4's p orbital along the axis of Vzz holds 1.63 electrons, and the two across it 1.55 each on average; S5's p orbital along the axis of Vzz holds 1.69 electrons, and the two across it 1.50 each on average. These counts move charge from anions to cations, so they compare only between sites with like neighbours, and to about 0.03 electron. In our tests an imbalance of under 0.2 electron followed the gradient poorly.", "At Ag, Ba1, Ba2 and Zr, a coarser mesh of k-points may change the gradient by up to a quarter, or by 0.04 × 10²¹ V/m² where it is small.", "Where the asymmetry is near 1, Vzz's sign and axis say little."]}, "run_times": {"this_property": ["r²SCAN+rVV10 single point with electric field gradients, 2 runs (18 atoms): 30 s (240 k-points) and 46 s (540 k-points) on 16 vCPUs (AMD EPYC).", "r²SCAN+rVV10 single point (18 atoms, 240 k-points): 39 s on 16 vCPUs (AMD EPYC).", "Together these used 31 vCPU-minutes."]}}